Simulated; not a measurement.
{"formula": "Ag4AsSe3", "space_group": "Cc", "property": "electric field gradients and quadrupole couplings", "method": {"name": "r²SCAN", "program": "dft", "known_error": "In our tests on 74 crystals, 83 quadrupole couplings of various elements lay typically 10% from the measured ones, and within 25% four times in five, though small ones can be far off."}, "notes": ["The gradients are for atoms at rest. Vzz is the tensor's principal value of largest size. A coupling is the size of eQVzz/h, for the isotope's tabulated quadrupole moment Q (Stone, IAEA, INDC(NDS)-0833, 2021). A site's number counts its element's sites in the structure's order.", "The remaining notes are on the crystal's structure and ground state.", "r²SCAN puts Cu's and Ag's filled d levels too high, so such a compound's gap is typically 0.6 to 1.1 eV too narrow, and can close."], "caution": "The crystal's structure or ground state is in some doubt; see the notes after the results.", "structure": {"cell": {"a": 13.379, "b": 6.366, "c": 8.858, "beta": 90.25}, "sites": [["Ag", "4a", 0, 0.1297, 0], ["Ag", "4a", 0.1058, 0.1299, 0.2764], ["Ag", "4a", 0.1257, 0.3259, 0.7228], ["Ag", "4a", 0.2747, 0.3151, 0.1234], ["As", "4a", 0.4013, 0.1652, 0.7208], ["Se", "4a", 0.0201, 0.4579, 0.4055], ["Se", "4a", 0.1889, 0.0398, 0.5398], ["Se", "4a", 0.3394, 0.4693, 0.8539]], "relaxed_in": "r²SCAN", "starting_structure": "a calculated one from the Alexandria database"}, "values": {"sites": {"Ag1": {"Vzz_1e21_V_per_m2": 5.38, "asymmetry": 0.62}, "Ag2": {"Vzz_1e21_V_per_m2": 9.18, "asymmetry": 0.68}, "Ag3": {"Vzz_1e21_V_per_m2": -14.3, "asymmetry": 0.26}, "Ag4": {"Vzz_1e21_V_per_m2": 12.0, "asymmetry": 0.6}, "As": {"Vzz_1e21_V_per_m2": -17.2, "asymmetry": 0.7, "Vzz_axis": "at 89° to its shortest bond (to Se)", "isotope": "75As", "quadrupole_coupling_size_MHz": 129, "highest_NQR_line_MHz": 69.6}, "Se1": {"Vzz_1e21_V_per_m2": 20.2, "asymmetry": 0.61}, "Se2": {"Vzz_1e21_V_per_m2": 7.21, "asymmetry": 0.46}, "Se3": {"Vzz_1e21_V_per_m2": 22.3, "asymmetry": 0.4}}}, "ground_state": {"method": "r²SCAN", "program": "dft", "energy_above_hull_meV_per_atom": 90, "magnetic_order": "none"}, "notes_on_the_results": {"notes": ["By Löwdin's projections, As's p orbital along the axis of Vzz holds 1.31 electrons, and the two across it 0.91 each on average. These counts move charge from anions to cations, so they compare only between sites with like neighbours, and to about 0.03 electron. In our tests such counts followed large changes of a gradient, but not always those of about 10%.", "At Ag1, Ag2, Ag3, Ag4, Se1, Se2 and Se3, a coarser mesh of k-points may change the gradient by up to a quarter, or by 0.04 × 10²¹ V/m² where it is small.", "The remaining notes are on the crystal's structure and ground state.", "The crystal's relaxation moved far from the starting structure."]}, "run_times": {"this_property": ["r²SCAN single point with electric field gradients, 2 runs (16 atoms): 34 s (240 k-points) and 42 s (480 k-points) on 16 vCPUs (AMD EPYC).", "r²SCAN single point (16 atoms, 240 k-points): 84 s on 16 vCPUs (Intel Xeon).", "Together these used 43 vCPU-minutes."]}}